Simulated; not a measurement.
{"formula": "HfRhAu2", "space_group": "P4/nmm", "property": "optical response and colour of a metal", "method": {"name": "r²SCAN", "program": "dft", "known_error": "In our tests on 21 metals, its reflectance near 633 nm missed the measured one by 4 percentage points in the median, but by 19 to 28 in copper, TiN and AuAl₂, and in an earlier test by 38 in VN."}, "notes": ["The spectrum is that of independent particles, without local fields or spin–orbit coupling. The free electrons' damping isn't calculated, but taken as 0.1 eV. The transitions between bands are smeared by 0.1 eV, and their lifetimes, which would smooth peaks and dips, are left out.", "A reflectance is a flat surface's at normal incidence, and the colour is that of its mirror reflection in daylight. They and ε are means over polarisations. The film is free-standing and has that mean ε, and the sunlight is AM1.5G. The sphere is far smaller than the wavelength, and a value for a range is a mean over photon energy. The dip is the lowest clear local minimum from 390 to 750 nm, and its place is only rough.", "r²SCAN puts the filled d bands of Au too high, so any transitions from them begin too low, in a true metal by some tenths of an eV.", "The lowest plasmon is taken as the first energy at which ε₁ rises through zero with an ε₂ under 2, or under 5 if that zero is sharp. The strongest peak of energy loss can lie far higher. Over 8 eV ε₁ often grazes zero, so the plasmon can be many eV wide, and another zero could have counted. Its energy hasn't been tested against measurement."], "structure": {"origin_choice": 2, "cell": {"a": 4.152, "c": 7.915}, "sites": [["Hf", "2c", 0.25, 0.25, 0.2214], ["Rh", "2a", 0.75, 0.25, 0], ["Au", "2b", 0.75, 0.25, 0.5], ["Au", "2c", 0.25, 0.25, 0.7584]], "relaxed_in": "r²SCAN", "starting_structure": "a calculated one from the Alexandria database"}, "values": {"unscreened_plasma_energy_of_free_electrons_eV": 5.0, "polarisation_of_plasmon_and_onset": "none, as they are those of the mean ε", "lowest_plasmon_eV": 11.97, "interband_onset_eV": null, "reflectance_percent": {"450 nm": 52, "550 nm": 48, "633 nm": 45, "650 nm": 45}, "permittivity_at_633_nm": {"ε1": 6.0, "ε2": 16}, "dip_in_reflectance": {"wavelength_nm": 620, "reflectance_percent": 45}, "interband_ε2": {"0.5 eV": 46, "0.75 eV": 31, "1 eV": 18, "1.25 eV": 16, "1.5 eV": 20, "2 eV": 15, "3 eV": 15, "5 eV": 11}, "colour_CIELAB": {"L*": 74, "a*": -1, "b*": -5, "C*": 5}, "sunlight_absorbed_by_an_opaque_piece_percent": 45, "daylight_through_a_10_nm_film_percent": 24, "width_of_hyperbolic_range_eV": 0.0, "absorption_of_a_small_sphere_in_water_um2_per_um3": {"400 to 700 nm": 13, "700 to 1350 nm": 7.0}, "mean_interband_ε2_from_800_to_2500_nm": 25}, "ground_state": {"method": "r²SCAN", "program": "dft", "energy_above_hull_meV_per_atom": 0, "magnetic_order": "none"}, "notes_on_the_results": {"notes": ["The mean ε₁ first rises through zero at 1.26 eV, but with an ε₂ of 18 that is too damped to count as a plasmon. The lowest zero that is sharp, or has little loss, is the plasmon at 11.97 eV.", "Up to 8 eV, the mean ε₂ of the transitions between bands has a local peak of 20 at 2.6 eV. It is already over 1 at 0.3 eV, the lowest energy that is looked at, so no onset is given. A clear window, in which it stays under 1 just above the plasmon, is looked for only where the plasmon lies under 5 eV.", "The absorption of a small sphere of it in water has no strong, clear peak between 0.5 and 5 eV, but rises to 49 μm² per μm³ by 5 eV. The sphere's plasmon needs ε₁ near −3.5 and a small ε₂.", "From 2.67 eV to 2.91 eV, ε₁ is negative for one polarisation and positive for another, and that is the widest of several such stretches. But to count as hyperbolic it has to be larger in size than ε₂ in both, and no such range is 0.05 eV wide. Within that stretch it comes nearest at 2.80 eV, where ε is 1.3 + 18i across c and −1.3 + 19i along c."]}, "run_times": {"this_property": ["r²SCAN single point with independent-particle optics (8 atoms, 432 k-points, 145 bands, k·p interpolation between the k-points): 2.6 min on 4 vCPUs (Intel Xeon)."]}}